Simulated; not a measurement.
{"formula": "CaCoTeO6", "space_group": "C2", "property": "magnetocrystalline anisotropy and orbital moments", "method": {"name": "r²SCAN with spin–orbit coupling, by second variation with a local stand-in for r²SCAN's exchange–correlation kernel in the spins' response", "program": "dft", "known_error": "Our tests hardly cover such a crystal, and so don't give its error."}, "notes": ["These values belong to the calculated collinear order, which may well not be the real one, and another order would have others.", "Orbital moments are means over a site's atoms, within atomic spheres, in second variation, and positive where parallel to the atom's spin.", "The finest k-mesh has 1,440 points, with 71 empty bands and a smearing of 0.05 eV.", "An element's sites are numbered as they come in the structure.", "The remaining notes are on the crystal's structure and ground state.", "The crystal's structure is within 0.1 Å of space group P312.", "In our tests on oxides, the gap in r²SCAN with a U missed measured ones by 0.5 eV on average, and was about as often too wide as too narrow.", "r²SCAN+U can choose the wrong magnetic order, or give one to a crystal that really has none.", "With a U, an order of the d orbitals can distort a crystal far more than it really does."], "caution": "Some of these results are doubtful; see the notes after them.", "values": {"anisotropy_constant_MJ_per_m3": 0.31, "anisotropy_energy_meV_per_magnetic_atom": 0.21, "easy_axis": "[1 0 −0.70]", "direction_is_clear_of_the_known_error": null, "spin_magnetisation_T": 0.11, "orbital_moments_μB": {"spins along [1 0 −0.70]": {"Co": -0.006, "O2": 0.004}, "spins along [0.72 0 1]": {"Co": 0.043, "O2": 0.001}}}, "structure": {"cell": {"a": 5.028, "b": 8.603, "c": 5.085, "beta": 90.57}, "sites": [["Ca", "2a", 0, 0, 0], ["Co", "2b", 0, 0.6699, 0.5], ["Te", "2b", 0, 0.331, 0.5], ["O", "4c", 0.129, 0.5019, 0.7071], ["O", "4c", 0.1795, 0.8087, 0.7086], ["O", "4c", 0.1908, 0.1835, 0.7113]], "relaxed_in": "r²SCAN+U (U = 2.3 eV on Co)", "starting_structure": "a guess, made by putting other elements into a structure that a learned potential had relaxed, and scaling its cell"}, "ground_state": {"method": "r²SCAN+U", "program": "dft", "energy_above_hull_meV_per_atom": 7, "magnetic_order": "ferromagnetic", "kind_of_order_is_decided_in_this_method": false}, "notes_on_the_results": {"notes": ["These values may be far off, even in sign, since it is an insulator whose Co has 3 of one spin's d orbitals, and 2 of the other's, over 80% full.", "Spin–orbit coupling is added to the collinear state by second variation. In r²SCAN the spin moments within atomic spheres are Co 0.77, O2 0.09 μB. This calculation leaves out the U, so its moments and gap differ from the ground state's. Without spin–orbit coupling, and on a rough k-mesh, the gap is about 0.7 eV.", "The easiest direction comes out as [1 0 −0.70]. Spins along [0.72 0 1] cost 0.214 meV per magnetic atom more, and along b, the hardest, 0.215. The barrier between the first two is K = 0.312 MJ/m³, to within about 0.001 from the k-points and their smearing. In our tests on insulators semilocal functionals have missed by as much as this K, so which direction is easiest is in some doubt.", "In meV per magnetic atom, the energy along [0.72 0 1] less that along [1 0 −0.70] is made of +0.218 from spin–orbit coupling in second variation and −0.003 from the dipolar fields of every atom's moment, an anion's too (without a sample's shape). Half the change in each element's spin–orbit energy is Ca +0.000, Co +0.218, Te −0.012, O −0.005. That splits what two elements cause together equally between them, and would add up to the first part if second order were exact.", "The anisotropy field 2|K|/M would be 7.4 T and the hardness 5.91, but no field, magnetic hardness or energy product is given as a value where μ₀M is under 0.2 T.", "The DFT code's own check of how the spins respond is poor here, so second variation may be far off a self-consistent result.", "The anisotropy is for 0 K, and includes the dipolar energy. We haven't tested the orbital moments against measurements. The anisotropy belongs to the distorted crystal, and can be quite different in space group P312, with which the relaxation began.", "The remaining notes are on the crystal's structure and ground state.", "The crystal's relaxation began in space group P312 with 9 atoms in the primitive cell, and didn't keep that symmetry.", "The magnetic order is undecided, since the lowest states are too close to rank with confidence.", "The gap depends on the order: in r²SCAN+U and on the same k-points, another state, with opposed spins and no net moment, has a gap that is 0.07 eV wider."]}, "run_times": {"this_property": ["r²SCAN single point with force-theorem magnetic anisotropy (9 atoms, 90 k-points, spin-polarised): 65 s on 4 vCPUs (AMD EPYC).", "r²SCAN single point with force-theorem magnetic anisotropy, 2 runs (9 atoms, 180 k-points, spin-polarised): 37 s and 1.7 min (1,440-point k-mesh for the non-self-consistent bands) on 16 vCPUs (AMD EPYC).", "pymatgen, Ewald sums of magnetic dipoles: 1 s on 4 vCPUs (Intel Xeon).", "Together these used 41 vCPU-minutes."]}}